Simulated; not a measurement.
{"formula": "TaNb4Ga3", "space_group": "I4/mcm", "property": "plasma frequency and Fermi velocity", "method": {"name": "r²SCAN", "program": "The DFT code and BoltzTraP2 26.3.1", "known_error": "In our tests on 28 metals, its plasma frequencies missed the measured ones by 13% in the median and were mostly too high, most of all in the magnets Fe and FeSn, at 1.7 and 2.6 times the measured."}, "notes": ["BoltzTraP2 interpolated the bands from 210 irreducible k-points. The sums over the Fermi surface are at 300 K, without spin–orbit coupling. The plasma frequency is Drude's, unscreened. All electrons are taken to have one mean free path λ, which isn't calculated. Correlations that make electrons heavier are left out."], "values": {"plasma_frequency_eV": 2.56, "rms_fermi_velocity_1e5_m_per_s": 2.74, "resistivity_times_mean_free_path_1e-16_ohm_m2": 23.1, "lowest_plasma_frequency_eV": 1.91, "highest_plasma_frequency_eV": 3.51, "resistivity_times_mean_free_path_along_best_axis_1e-16_ohm_m2": 13.8, "resistivity_times_mean_free_path_along_worst_axis_1e-16_ohm_m2": 34.9}, "structure": {"cell": {"a": 10.273, "c": 5.099}, "sites": [["Ta", "4b", 0, 0.5, 0.25], ["Nb", "16k", 0.0763, 0.2218, 0], ["Ga", "4a", 0, 0, 0.25], ["Ga", "8h", 0.1646, 0.6646, 0]], "relaxed_in": "r²SCAN", "starting_structure": "a calculated one from the Alexandria database"}, "ground_state": {"method": "r²SCAN", "program": "dft", "energy_above_hull_meV_per_atom": 24, "magnetic_order": "none"}, "notes_on_the_results": {"notes": ["The plasma frequency is 1.91 eV in the ab plane and 3.51 along c, with a root mean square of 2.56. On their own k-mesh, these sums have 0.56 states per eV and atom at the Fermi level.", "The resistivity times λ is 34.9 × 10⁻¹⁶ Ω m² in the ab plane and 13.8 along c, with a harmonic mean of 23.1."]}, "run_times": {"this_property": ["r²SCAN single point with band energies, 5 runs (16 atoms, 160 k-points): from 10 s (bands at 42 k-points) to 37 s (bands at 320 k-points) on 16 vCPUs (AMD EPYC), summing to 1.9 min.", "BoltzTraP2, band interpolation and Boltzmann transport, 3 runs (16 atoms, 8 bands): from 3 s (42 irreducible k-points) to 4 s (210 irreducible k-points) on 4 vCPUs, summing to 10 s.", "Together these used 31 vCPU-minutes."]}}